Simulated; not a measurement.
{"formula": "Cs2RbGe2Br7", "space_group": "C2/m", "property": "spin–orbit splittings at the band edges", "method": {"name": "r²SCAN with spin–orbit coupling", "program": "dft", "known_error": "In our tests on 11 semiconductors with no atom heavier than tellurium, r²SCAN's split-off energies were typically 5% under the measured ones (in Carrier and Wei, arXiv:cond-mat/0403409), while its gaps are usually too narrow, and its spin splittings have had only one test against measurement (Sakano et al., arXiv:1205.3005)."}, "notes": ["The bands, and so the gap, were made self-consistent with spin–orbit coupling, with no atom moved.", "The crystal has an inversion, which with time reversal keeps every level twofold, so no band's spins are split.", "Coordinates of k are in the reciprocal axes of the conventional cell.", "The remaining notes are on the crystal's structure and ground state.", "The gap of a halide in r²SCAN+rVV10 is typically 25 to 35% too narrow, by our tests."], "structure": {"cell": {"a": 7.816, "b": 7.761, "c": 14.751, "beta": 104.49}, "sites": [["Cs", "4i", 0.179, 0, 0.3608], ["Rb", "2a", 0, 0, 0], ["Ge", "4i", 0.388, 0, 0.8049], ["Br", "2b", 0, 0.5, 0], ["Br", "4i", 0.3012, 0, 0.611], ["Br", "8j", 0.1673, 0.2425, 0.8144]], "relaxed_in": "r²SCAN+rVV10", "starting_structure": "a calculated one from the Alexandria database"}, "values": {"r²SCAN_gap_without_the_coupling_eV": 1.42, "r²SCAN_gap_with_the_coupling_eV": 1.36, "valence_top_at": "zone-boundary point k = (0, 1, 0)", "conduction_bottom_at": "zone-boundary point k = (0, 1, 0)", "valence_spin_splitting_meV": 0, "valence_spin_splitting_coefficient_α_eV_Å": 0, "conduction_spin_splitting_meV": 0, "conduction_spin_splitting_coefficient_α_eV_Å": 0}, "ground_state": {"method": "r²SCAN+rVV10", "program": "dft", "energy_above_hull_meV_per_atom": 22, "magnetic_order": "none"}, "notes_on_the_results": {"notes": ["Without the coupling, neither edge is a threefold level that lies clear of the other bands, so no split-off energy is given."]}, "run_times": {"this_property": ["r²SCAN single point, 2 runs (12 atoms): 13 s (24 k-points) and 27 s (96 k-points) on 4 vCPUs (Intel Xeon).", "r²SCAN single point with band energies (12 atoms, 24 k-points, bands at 78 k-points): 15 s on 16 vCPUs (Intel Xeon).", "r²SCAN single point with band energies, 2 runs (12 atoms, 24 k-points): 23 s (bands at 22 k-points) and 24 s (bands at 30 k-points) on 4 vCPUs (Intel Xeon).", "r²SCAN+SOC single point with band energies (12 atoms, 24 k-points, with a search for the band edges over many further k-points): 40 s on 16 vCPUs (Intel Xeon).", "Together these used 20 vCPU-minutes."]}}